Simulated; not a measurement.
{"formula": "Na2PaPuS4", "space_group": "P2/m", "property": "electric field gradients and quadrupole couplings", "method": {"name": "r²SCAN", "program": "dft", "known_error": "In our tests on 74 crystals, none a known magnet or with a U, 83 quadrupole couplings lay typically 10% from the measured ones, but small ones can be far off, and in four salts with nearly degenerate d orbitals Fe's Mössbauer splittings were mostly 1.6 to 3 times too large."}, "notes": ["The gradients are for atoms at rest. Vzz is the tensor's principal value of largest size. A coupling is the size of eQVzz/h, for the isotope's tabulated quadrupole moment Q (Stone, IAEA, INDC(NDS)-0833, 2021). A site's number counts its element's sites in the structure's order.", "Spin–orbit coupling is left out, which can move the gradients at and beside Pa and Pu. In our tests it moved some heavy elements' by next to nothing, and Bi's in Bi₂Se₃ by over half.", "The gradients are those of the magnetic state, whose order, uneven filling of the orbitals or slight distortion can give a site a gradient or an asymmetry that the structure's symmetry forbids. Where it makes a site's atoms differ, the largest is given. An NQR line leaves out the hyperfine field of that order, which would split it.", "The remaining notes are on the crystal's structure and ground state.", "Few compounds of Pa have been made, so a missing competing phase is likelier than usual.", "A partly filled 5f shell has several states in r²SCAN, and a calculation can end in one that is up to 0.1 eV per atom above the lowest, with another gap and another ranking of the magnetic orders.", "The ground state's moments on protactinium and plutonium are the spins alone, without the orbital moments that spin–orbit coupling brings. The real moments on protactinium and plutonium, and their order, may be quite different, or they may vanish.", "r²SCAN puts the filled 5f levels of protactinium and plutonium too high and the empty ones too low, which can close a gap, and then makes its magnetic order unreliable.", "r²SCAN can give a metal moments that are too large, or that the real one lacks, and can choose the wrong order."], "caution": "Some of these results are doubtful; see the notes after them.", "structure": {"cell": {"a": 6.98, "b": 4.016, "c": 7.087, "beta": 109}, "sites": [["Na", "1a", 0, 0, 0], ["Na", "1e", 0.5, 0.5, 0], ["Pa", "1f", 0, 0.5, 0.5], ["Pu", "1g", 0.5, 0, 0.5], ["S", "2m", 0.2382, 0, 0.7339], ["S", "2n", 0.2468, 0.5, 0.2647]], "relaxed_in": "r²SCAN", "starting_structure": "a calculated one from the Alexandria database"}, "values": {"sites": {"Na1": {"Vzz_1e21_V_per_m2": -0.15, "asymmetry": 0.87, "Vzz_axis": "at 54° to its shortest bond (to S)", "isotope": "23Na", "quadrupole_coupling_size_MHz": 0.379, "highest_NQR_line_MHz": 0.212}, "Na2": {"Vzz_1e21_V_per_m2": -0.12, "asymmetry": 0.73, "Vzz_axis": "at 53° to its shortest bond (to S)", "isotope": "23Na", "quadrupole_coupling_size_MHz": 0.311, "highest_NQR_line_MHz": 0.169}, "Pa": {"Vzz_1e21_V_per_m2": null}, "Pu": {"Vzz_1e21_V_per_m2": null}, "S1": {"Vzz_1e21_V_per_m2": -0.11, "asymmetry": 0.01, "isotope": "33S", "quadrupole_coupling_size_MHz": 0.188, "highest_NQR_line_MHz": 0.094}, "S2": {"Vzz_1e21_V_per_m2": -0.18, "asymmetry": 0.19, "isotope": "33S", "quadrupole_coupling_size_MHz": 0.294, "highest_NQR_line_MHz": 0.148}}}, "ground_state": {"method": "r²SCAN", "program": "dft", "energy_above_hull_meV_per_atom": 35, "magnetic_order": "ferromagnetic", "kind_of_order_is_decided_in_this_method": false}, "notes_on_the_results": {"notes": ["In 10²¹ V/m², Vzz comes out as +5.51 (asymmetry 0.69) at Pa and −8.77 (asymmetry 0.73) at Pu. That isn't given as a value, since the f shell may be partly filled, and this calculation can't be relied on for which of its orbitals are filled.", "At S1 and S2, a coarser mesh of k-points may change the gradient by up to a quarter, or by 0.04 × 10²¹ V/m² where it is small.", "Where the asymmetry is near 1, Vzz's sign and axis say little.", "The remaining notes are on the crystal's structure and ground state.", "The magnetic order is undecided, since the lowest states are too close to rank with confidence."]}, "run_times": {"this_property": ["r²SCAN single point with electric field gradients, 2 runs (8 atoms, spin-polarised): 2.1 min (1,008 k-points) and 5.4 min (2,000 k-points) on 16 vCPUs (Intel Xeon)."]}}